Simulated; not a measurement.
{"formula": "SrSnF6", "space_group": "Fm-3m", "property": "point defect", "of": {"defect": "Sn vacancy"}, "method": {"name": "r²SCAN supercell at one k-point, searched from several starting structures in PBEsol, corrected for its size, and set against HSE06's band edges", "program": "VASP 6.6.1, with our DFT code for the band edges and the permittivity, and pydefect 0.10.1 for the correction"}, "notes": ["Only the nearest neighbours are listed, so longer bonds may be left out.", "The remaining notes are on the crystal's structure and ground state.", "The gap of a halide in r²SCAN is typically 25 to 35% too narrow, by our tests."], "caution": "Some of these results are doubtful; see the notes after them.", "values": {"stable_charges": null, "transition_levels": null, "formation_energy_with_fermi_level_at_valence_band_top_eV": null, "formation_energy_with_fermi_level_in_mid_gap_eV": null}, "structure": {"cell": {"a": 8.756}, "sites": [["Sr", "4a", 0, 0, 0], ["Sn", "4b", 0.5, 0.5, 0.5], ["F", "24e", 0.275, 0, 0]], "relaxed_in": "r²SCAN", "starting_structure": "a calculated one, made by putting other elements into a structure from the Materials Project or the Crystallography Open Database and relaxing it with the learned potential PET-OMat"}, "ground_state": {"method": "r²SCAN", "program": "our DFT code", "energy_above_hull_meV_per_atom": 16, "magnetic_order": "none"}, "notes_on_the_results": {"notes": ["Charges from +2 to −4 were calculated, in a supercell of 48 atoms whose images lie 10.7 Å apart. There, at one mean-value k-point, away from Γ, VASP relaxed 44 defect structures with PBEsol, and then, with r²SCAN, the best at each charge that the defect held. A relaxation stops, often at its first step in the second functional, once it is predicted to gain under 4 meV more in the first or 8 meV in the second, and that gain is counted. One that runs out of steps may have up to 50 meV left. The size correction (after Kumagai and Oba) uses a static permittivity of 4.3.", "The band edges are HSE06's, by our DFT code, 8.1 eV apart. Aligned by the mean electrostatic potential, HSE06's valence-band top lies 1.13 eV below r²SCAN's, and its conduction-band bottom 0.24 eV above r²SCAN's, whose gap is 6.72 eV with the supercell's settings. These values leave out spin–orbit coupling, which hardly changes the ground state's gap. Unless it is said below, a deep level stays put while those edges move, so its depth changes by that edge's shift.", "The defect's levels aren't settled, since at a charge of +2, 0 and −1 a run didn't finish or didn't settle, and at a charge of −2 the whole cell rearranged. Started from the same rearrangement, the perfect supercell gains nothing that matters in PBEsol, so the rearrangement is the defect's own, and reaches too far for this cell.", "The study goes on without counting those runs of the defect, so none of the numbers below is settled. That leaves no calculated state at a charge of −2, though one there may be stable. It may lie far lower, so any formation energy below may be far too high, and any charge beyond those that were calculated is a guess. As the Fermi level rises through the gap, the defect's charge goes from +2 to +1, then 0, then −1, then −3, then −4. (+2/+1) lies 1.34 eV above the valence-band top and 6.76 eV below the conduction-band bottom. (+1/0) lies 2.07 eV above the valence-band top and 6.03 eV below the conduction-band bottom. (0/−1) lies 3.15 eV above the valence-band top and 4.95 eV below the conduction-band bottom. (−1/−3) isn't settled: at a charge of −2, a state that holds its hole may be missing. The charge of −1 may not be stable at all, since the state at a charge of −2 may lie lower. (−3/−4) lies 6.60 eV above the valence-band top and 1.50 eV below the conduction-band bottom: its hole traps itself on a single F (one with 2 Sr neighbours). That comes from the closed shell's own orbital, counted from the band edge, which avoids the self-interaction that spreads such a carrier. This level moves with that edge, so HSE06's shift is no part of its depth.", "At a charge of −4, one F atom nearby moves 1.9 Å, and then has 2 Sr at 2.35 Å, while 5 other F atoms move 1.3 to 1.9 Å. At a charge of −1, with one unpaired electron and 98% of the atoms' spin on two F, one F atom nearby moves 2.8 Å, into the empty site, and then has 2 F at 1.66 to 1.76 Å. At a charge of 0, one F atom nearby moves 2.9 Å, into the empty site, and then has 2 F at 1.70 Å, while 3 other F atoms move 1.6 to 2.5 Å. At a charge of +1, with one unpaired electron and 94% of the atoms' spin on two F, one F atom nearby moves 2.4 Å, and then has 1 F at 1.48 Å, while 5 other F atoms move 1.3 to 2.2 Å, and 4 atoms have between them formed 2 F–F bonds of 1.49 Å. At a charge of +2, one F atom nearby moves 1.9 Å, and then has 1 F at 1.45 Å, while 4 other F atoms move 1.3 to 1.7 Å, and 6 atoms have between them formed 3 F–F bonds of 1.41 to 1.45 Å. At a charge of −3 the defect has the trapped hole. 94% of its orbital is on one F. The F's 2 bonds to Sr, of 2.34 to 2.41 Å, lengthen by between 0.35 and 0.60 Å.", "Formation energy, not settled: 4.27 eV with the Fermi level in mid-gap (3.10 eV at the valence-band top and −9.38 eV at the conduction-band bottom), under the conditions of growth that favour the defect most, with a chemical potential, counted from the element at 0 K, of −9.43 eV for Sn, in equilibrium with F₂ gas at 1000 K and 1 bar and solid Sr₂SnF₈ from Alexandria. Under the conditions that favour it least, it costs 8.69 eV more. Where the energy is below zero, the defect would form until it had moved the Fermi level.", "At a charge of 0 the defect can capture an electron from the conduction-band bottom, which frees 4.95 eV. Its luminescence isn't settled, since the run at a charge of −1 with the atoms held didn't finish.", "At a charge of +2, 0, −1 and −2 at least one starting structure didn't settle, or rearranged the whole cell, and is left out. At a charge of −2 or above, the vacancy's holes can bond the anions around it in many ways. So further starting structures brought those anions together, or moved one towards the empty site. The most promising new structures, if any, were also relaxed in r²SCAN, and count where it finds them clearly lower. A still lower one isn't ruled out.", "These further numbers aren't settled. A state at a charge of −2 isn't counted, since the whole cell rearranged. If it is counted, then by r²SCAN's own states, at +2, +1, 0, −1, −2, −3 and −4, without the trapped one, the metastable (−2/−3) lies 4.03 eV above the valence-band top, (−1/−3) lies 3.87 eV below the conduction-band bottom and the uncounted state at a charge of −2 misses being stable by 0.20 eV.", "The remaining notes are on the crystal's structure and ground state.", "The crystal lies 16 meV per atom above another structure of this formula, one from our own calculations in space group P4_2/m."], "on_the_method": {"known_error": "This sort of defect wasn't checked systematically, but donors' levels deeper than 0.1 eV were 0.4 eV from measured ones on average, and anion vacancies' 0.6 eV; formation energies were 0.5 eV off for Schottky and Frenkel pairs, nearly all in halides, and a like calculation of neutral oxygen vacancies was 0.8 eV off."}}, "run_times": {"this_property": ["Our DFT code, HSE06 single point (8 atoms, 3×3×3 k-mesh): 7 s on 16 vCPUs (AMD EPYC).", "Our DFT code, r²SCAN single point with band energies (8 atoms, 5×5×5 k-mesh, bands at 4 k-points): 7 s on 4 vCPUs (AMD EPYC).", "Our DFT code, r²SCAN DFPT Γ-point phonons, permittivity and Born charges with their ground state (8 atoms, 4×4×4 k-mesh, further k-points of its own for the field's response): 36 s on 4 vCPUs (AMD EPYC).", "pydefect, finite-size charge corrections, 44 runs: 1 to 4 s each on 4 vCPUs, summing to 1.7 min.", "Its runs, timed or not, include those on the perfect crystal, and any on an element, but not those behind its hull of competing phases."]}}